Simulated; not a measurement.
{"formula": "DySI", "space_group": "Pmmn", "property": "phonon spectrum", "method": {"name": "harmonic phonons by finite displacements in r²SCAN+rVV10", "program": "Our DFT code for the forces and phonopy 4.13 for the interpolation, with our own scripts for the force constants and sums", "known_error": "In our tests of r²SCAN on insulators without moments, the highest optical frequency at Γ, without any longitudinal shift, was typically 1.3% from the measured one (91 crystals) and the entropy at 298 K 1.2% (62), with nine in ten within about 6 and 4%, but one soft polar mode was 30% too low."}, "notes": ["The force constants are from frozen waves at 9 distinct wavevectors, on a superlattice that is at least 13 Å across.", "The LO–TO splitting is from Born charges and ε∞ found by perturbation theory in our DFT code with r²SCAN.", "The optical frequencies at Γ are without the shift of the longitudinal modes.", "The sums over the modes are given whether or not the crystal survives to each temperature, and leave out anharmonicity and thermal expansion.", "The sums also lack the part of the 4f electrons that are held in the core.", "An instability between the calculated wavevectors could be missed, as could a weak one to a uniform strain.", "The Debye temperature is that of a Debye spectrum with the same mean frequency, and can lie far from the usual one, which rests on the sound waves.", "The dispersion's lines are in the reciprocal axes of the conventional cell, and run from Γ up to the wave that doubles the primitive cell. A point with * is interpolated, which is least sure for the lowest branches, and can make a real mode imaginary. At ζ = 0 the longitudinal modes have their shift for that direction.", "Wavevectors q are in the reciprocal axes of the conventional cell.", "Our tests of these vibrations against measurement had no crystal with a partly filled 4f shell in the core.", "The values leave out spin–orbit coupling.", "The remaining notes are on the crystal's structure and ground state.", "Dy is calculated as trivalent, with its 4f electrons held in the core, so their moment and levels are left out. Its PAW file is pslibrary's, regenerated with an added f projector that was set by agreement with VASP.", "The gap in r²SCAN+rVV10 is usually too narrow, but the 4f levels that are left out, above all Pr's and Tb's, can really lie inside a wide gap, and make the real one narrower still.", "With spin–orbit coupling a gap in r²SCAN+rVV10 is usually too narrow, so it needn't be nearer the real one than the gap without.", "The ground state's values with spin–orbit coupling are our DFT code's without it, plus the changes that VASP finds in r²SCAN, since our DFT code can't add it with our PAW files that hold 4f electrons in the core."], "caution": "The crystal's structure or ground state is in some doubt; see the notes after the results.", "structure": {"origin_choice": 2, "cell": {"a": 4.158, "b": 5.33, "c": 9.15}, "sites": [["Dy", "2a", 0.25, 0.25, 0.1219], ["S", "2b", 0.25, 0.75, 0.0717], ["I", "2b", 0.25, 0.75, 0.6379]], "relaxed_in": "r²SCAN+rVV10", "starting_structure": "a calculated one from the Materials Project"}, "values": {"has_imaginary_modes": false, "highest_frequency_cm-1": 341, "optical_frequencies_at_gamma_cm-1": [37, 45, 57, 69, 87, 96, 105, 138, 160, 199, 216, 235, 246, 248, 314], "highest_longitudinal_frequency_at_gamma_cm-1": 337, "frequencies_at_zone_boundary_cm-1": {"q = (0, 0, 1/2)": [19, 20, 22, 29, 47, 53, 62, 87, 99, 102, 149, 159, 199, 216, 235, 248, 268, 314], "q = (0, 1/2, 1/2)": [23, 23, 47, 47, 52, 52, 101, 101, 125, 125, 155, 155, 219, 219, 221, 221, 337, 337], "q = (1/2, 1/2, 1/2)": [32, 32, 65, 65, 84, 84, 120, 120, 120, 120, 155, 155, 211, 211, 220, 220, 329, 329], "q = (1/2, 1/2, 0)": [34, 34, 65, 65, 83, 83, 119, 119, 120, 120, 156, 156, 212, 212, 220, 220, 329, 329], "q = (0, 1/2, 0)": [35, 35, 46, 46, 47, 47, 101, 101, 125, 125, 155, 155, 219, 219, 220, 220, 337, 337], "q = (1/2, 0, 0)": [36, 36, 55, 55, 71, 71, 92, 92, 119, 119, 138, 138, 217, 217, 246, 246, 284, 284], "q = (1/2, 0, 1/2)": [36, 36, 56, 56, 71, 71, 90, 90, 121, 121, 137, 137, 217, 217, 247, 247, 284, 284]}, "dispersion_cm-1": {"(ζ, 0, 0)": {"ζ = 0": [0, 0, 0, 37, 45, 57, 69, 87, 105, 112, 138, 160, 215, 235, 246, 248, 260, 314], "ζ = 1/8*": [17, 22, 34, 41, 44, 66, 67, 87, 110, 115, 137, 155, 214, 237, 240, 254, 259, 311], "ζ = 1/4*": [30, 34, 42, 53, 58, 68, 80, 85, 118, 124, 137, 141, 214, 228, 243, 255, 266, 304], "ζ = 3/8*": [33, 39, 47, 58, 63, 79, 86, 88, 119, 125, 133, 139, 215, 219, 246, 249, 276, 293], "ζ = 1/2": [36, 36, 55, 55, 71, 71, 92, 92, 119, 119, 138, 138, 217, 217, 246, 246, 284, 284]}, "(0, ζ, 0)": {"ζ = 0": [0, 0, 0, 41, 45, 57, 69, 87, 96, 105, 138, 160, 199, 215, 235, 246, 314, 337], "ζ = 1/8*": [11, 18, 25, 44, 49, 57, 72, 95, 97, 104, 139, 159, 200, 216, 234, 240, 319, 339], "ζ = 1/4*": [24, 30, 32, 42, 54, 57, 91, 99, 103, 111, 142, 157, 204, 217, 230, 231, 328, 341], "ζ = 3/8*": [32, 35, 39, 41, 51, 53, 100, 102, 115, 123, 149, 156, 211, 219, 223, 226, 334, 340], "ζ = 1/2": [35, 35, 46, 46, 47, 47, 101, 101, 125, 125, 155, 155, 219, 219, 220, 220, 337, 337]}, "(0, 0, ζ)": {"ζ = 0": [0, 0, 0, 37, 45, 57, 69, 87, 96, 105, 146, 160, 199, 215, 235, 248, 268, 314], "ζ = 1/8*": [6, 6, 8, 36, 46, 57, 68, 87, 97, 104, 146, 160, 199, 216, 235, 248, 268, 314], "ζ = 1/4*": [12, 13, 15, 34, 46, 55, 66, 87, 97, 104, 147, 160, 199, 216, 235, 248, 268, 314], "ζ = 3/8*": [16, 18, 20, 31, 47, 53, 64, 87, 99, 103, 148, 159, 199, 216, 235, 248, 268, 314], "ζ = 1/2": [19, 20, 22, 29, 47, 53, 62, 87, 99, 102, 149, 159, 199, 216, 235, 248, 268, 314]}}, "density_of_states": {"bin_width_cm-1": 20, "percent_of_modes": [1, 12, 12, 8, 7, 10, 9, 9, 0, 0, 11, 9, 2, 1, 2, 3, 6, 0]}, "mean_frequency_cm-1": 141, "mean_frequency_by_element_cm-1": {"Dy": 107, "S": 241, "I": 76}, "debye_temperature_of_the_mean_frequency_K": 271, "widest_gap_cm-1": 39, "branch_groups": [{"branches": 12, "range_cm-1": [0, 160], "kinetic_energy_percent": {"I": 50, "Dy": 46}}, {"branches": 6, "range_cm-1": [199, 341], "kinetic_energy_percent": {"S": 92}}], "zero_point_energy_meV_per_atom": 26.3, "vibrational_free_energy_meV_per_atom": {"50 K": 25, "100 K": 18, "200 K": -9, "298 K": -46, "600 K": -204, "1000 K": -474}, "vibrational_entropy_J_per_K_mol_atoms": {"50 K": 8.2, "100 K": 18.0, "200 K": 32.0, "298 K": 41.2, "600 K": 58.2, "1000 K": 70.8}, "isochoric_heat_capacity_J_per_K_mol_atoms": {"50 K": 10.7, "100 K": 17.5, "200 K": 22.3, "298 K": 23.7, "600 K": 24.6, "1000 K": 24.8}, "isochoric_specific_heat_at_298_K_J_per_g_K": 0.221, "mean_on_site_force_constant_N_per_m": {"Dy": 138, "S": 118, "I": 56}, "rms_displacement_along_one_axis_at_298_K_Å": {"Dy": 0.107, "S": 0.109, "I": 0.165}, "rms_displacement_along_one_axis_at_0_K_Å": {"Dy": 0.036, "S": 0.051, "I": 0.05}, "rms_displacement_by_axis_at_298_K_Å": {"Dy": {"a": 0.094, "b": 0.087, "c": 0.134}, "S": {"a": 0.101, "b": 0.08, "c": 0.137}, "I": {"a": 0.117, "b": 0.228, "c": 0.127}}}, "ground_state": {"method": "r²SCAN+rVV10", "program": "our DFT code", "energy_above_hull_meV_per_atom": 0, "magnetic_order_without_4f_moments": "none"}, "notes_on_the_results": {"notes": ["The zone's boundary is listed only where a wave doubles the cell. The softest mode there has 75% of its kinetic energy on Dy, 14% on S and 11% on I, and moves the atoms mostly along b.", "The remaining notes are on the crystal's structure and ground state.", "The ground state's band edges weren't searched for again with spin–orbit coupling, so its gap with that may be too wide."]}, "run_times": {"this_property": ["Our DFT code, r²SCAN+rVV10 single point, 7 runs (6 atoms, 128 k-points): 17 to 34 s each on 4 vCPUs (AMD EPYC), summing to 2.9 min.", "Our DFT code, r²SCAN+rVV10 single point, 30 runs: from 12 s (12 atoms, 64 k-points) to 46 s (24 atoms, 32 k-points) on 16 vCPUs (AMD EPYC), summing to 11 min.", "Our DFT code, r²SCAN DFPT permittivity and Born charges with their ground state (6 atoms, 105 k-points, 192-point k-mesh for the field's response in a reduced basis, 480-point k-mesh for the sum of the electric susceptibility): 70 s on 16 vCPUs (AMD EPYC).", "phonopy, phonon spectrum and thermal properties from given force constants (6 atoms): 2 s on 4 vCPUs (Intel Xeon).", "phonopy, phonon density of states from given force constants (6 atoms): 1 s on 4 vCPUs (Intel Xeon).", "phonopy, phonon dispersion from given force constants (6 atoms): 2 s on 4 vCPUs (Intel Xeon).", "Together these used 3.5 vCPU-hours."]}}